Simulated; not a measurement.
{"formula": "KLi4NbO5", "space_group": "P-1", "property": "point defect", "of": {"defect": "Mg on Li's site", "site": ["Li", "2i", 0.1603, -0.0018, 0.3788]}, "method": {"name": "r²SCAN supercell at one k-point, searched from several starting structures in PBEsol, corrected for its size, and set against HSE06's band edges", "program": "VASP 6.6.1, with our DFT code for the band edges and the permittivity, our DFT code for the search for higher spins, and pydefect 0.10.1 for the correction"}, "notes": ["The remaining notes are on the crystal's structure and ground state.", "In a wide-gap oxide of Ti, V, Nb, Ta, Mo or W, the gap in r²SCAN is typically 0 to 15% below the measured edge of absorption, by our tests."], "caution": "Some of these results are doubtful; see the notes after them.", "structure": {"cell": {"a": 5.774, "b": 5.886, "c": 8.212, "alpha": 88.22, "beta": 79.08, "gamma": 60.74}, "sites": [["K", "2i", 0.1139, 0.237, 0.0829], ["Li", "2i", 0.0952, 0.6107, 0.4159], ["Li", "2i", 0.1603, -0.0018, 0.3788], ["Li", "2i", 0.3859, 0.6637, 0.1142], ["Li", "2i", 0.4079, 0.3956, 0.602], ["Nb", "2i", 0.3558, 0.9396, 0.6988], ["O", "2i", 0.0221, 0.8158, 0.2257], ["O", "2i", 0.2408, 0.7562, 0.553], ["O", "2i", 0.2799, 0.2351, 0.4659], ["O", "2i", 0.424, 0.7125, 0.869], ["O", "2i", 0.474, 0.1649, 0.7785]], "relaxed_in": "r²SCAN", "starting_structure": "a calculated one from the Materials Project"}, "values": {"host_band_gap_eV": 5.59, "stable_charges": [1, 0], "further_charges_may_be_stable": true, "transition_levels": [{"charges": "+1/0", "above_valence_band_eV": 4.66, "below_conduction_band_eV": 0.93}], "formation_energy_with_fermi_level_at_valence_band_top_eV": {"+1": -2.9, "0": 1.76}, "formation_energy_with_fermi_level_in_mid_gap_eV": -0.11, "growth_for_these_energies": {"favours_the_defect": "most", "chemical_potentials_from_elements_at_0_K_eV": {"Mg": -1.18, "Li": -0.62}, "in_equilibrium_with": ["elemental K", "solid MgO from the Materials Project", "solid LiNbO₂ from the Materials Project"]}, "unpaired_electrons": {"+1": 0, "0": 1}, "capture_of_a_carrier": {"charge_before": 0, "captures": "hole", "zero_phonon_line_eV": 4.66, "relaxation_energy_eV": 0.68, "mean_phonon_energy_meV": 82, "huang_rhys_factor": 8.3, "classical_barrier_to_nonradiative_capture_eV": 5.77, "emission_peak_if_radiative_eV": 3.98, "emission_width_at_300_K_eV": 0.58}}, "ground_state": {"method": "r²SCAN", "program": "our DFT code", "energy_above_hull_meV_per_atom": 0, "magnetic_order": "none"}, "notes_on_the_results": {"notes": ["Charges from +1 to −1 were calculated, in a supercell of 88 atoms whose images lie 10.3 Å apart. There, at one mean-value k-point, away from Γ, VASP relaxed twelve defect structures with PBEsol, and then, with r²SCAN, the best at each charge that the defect held. A relaxation stops, often at its first step in the second functional, once it is predicted to gain under 4 meV more in the first or 8 meV in the second, and that gain is counted. One that runs out of steps may have up to 50 meV left. The size correction (after Kumagai and Oba) uses a static permittivity of 9.7 to 13.5 by axis. Of three sites it is on the one that is lowest at a charge of +1, by 0.02 and 0.06 eV in PBEsol. Its other charges were started only there, and on another site its levels may differ. Of the four sites that Li has, only three were calculated.", "Aligned by the mean electrostatic potential, HSE06's valence-band top lies 0.75 eV below r²SCAN's, and its conduction-band bottom 0.38 eV above r²SCAN's, whose gap is 4.46 eV with the supercell's settings. Unless it is said below, a deep level stays put while those edges move, so its depth changes by that edge's shift.", "At a charge of +1, it has 5 O at 1.96 to 2.03 Å, where Li had 5 O at 1.94 to 2.16 Å. At a charge of 0, with one unpaired electron and 85% of the atoms' spin on two Nb, it has 5 O at 1.96 to 2.03 Å, where Li had 5 O at 1.94 to 2.16 Å. At a charge of −1, with two unpaired electrons and 79% of the atoms' spin on two Nb, it has 5 O at 1.97 to 2.03 Å, where Li had 5 O at 1.94 to 2.16 Å.", "Where a closed shell's last filled and first empty orbitals lay close in energy and were at least partly localised, our DFT code relaxed it in r²SCAN both without spin and as a triplet. For the charge of −1, where they lay 0.07 eV apart, the triplet was then relaxed in VASP too, and there it lies 1.09 eV lower than the closed shell once the spread carriers have moved with the band edges (0.33 eV lower before), and so takes its place. No state with opposed spins and no net moment was sought.", "At a charge of 0 the defect can capture a hole from the valence-band top, which frees 4.66 eV. The atoms then move, by 1.1 amu^½ Å in mass-weighted distance, and give 0.68 eV to phonons, so the emission peaks at 3.98 eV. Of that relaxation, 0.36 eV is the correction for the cell's size, mostly for the ions' polarisation beyond it. The motion and its forces are only those within the cell. By the forces that set off that motion, the phonons' mean energy is 82 meV, and so the Huang–Rhys factor is 8.3. That makes the band 0.56 eV wide at half its height in the cold, and 0.58 eV at 300 K. The two states' parabolas cross 5.8 eV up, which is the classical barrier to capture without light. Any error in HSE06's gap passes into these energies. Stiff modes rule the phonons' mean energy, so the Huang–Rhys factor is a lower bound. The hole is taken from its band's edge, though by this method it first traps itself in this crystal, by 0.76 eV, which would lower the zero-phonon line by as much. In our tests in GaN, this method's emission peaks were 0.15 to 0.9 eV too low.", "At a charge of −1 the extra electrons spread widely from each of the search's usual starting structures that settled in PBEsol, whose conduction band lies too low. So four distorted starting structures were relaxed again at a k-point where that band lies 0.07 eV higher. None gave a settled structure with those electrons localised in the gap. The triplet at that charge comes from a separate test. A DX centre isn't ruled out.", "At a charge of −1, but for the move of the conduction-band bottom to HSE06's, electrons are bound hardly more deeply than in the perfect crystal, if at all, and may lie on the host. So that charge isn't counted. Whether a charge more negative than 0 is stable isn't known, since that turns on an energy that this method can't give.", "These numbers aren't settled, and are only for information. With the Fermi level at the valence-band top, the formation energy came out at 6.76 eV at a charge of −1. Counted from the valence-band top, the runs put the level (0/−1) at 5.00 eV.", "O₂ is taken as no richer than at 1000 K and 1 bar, and all else is at 0 K. With the Fermi level less than 2.90 eV above the valence-band top its energy is below zero, so it would form until it had pushed the Fermi level back.", "Each charge's spin was chosen at a k-point that splits degenerate levels, and in PBEsol unless another came close there or a triplet was run as above, so a higher one may be the true one. Only the nearest neighbours are listed, so longer bonds may be left out. In such a compound of Nb, HSE06's gap may be too wide as well as too narrow, and the levels' depths err with it. The edges' error also passes into the formation energies of charged states, and of those with a shallow or localised carrier."], "on_the_method": {"known_error": "Twenty donors' levels were 0.15 eV from measured ones on average, but the seven deeper than 0.1 eV were 0.4 off and the worst 1.4; formation energies were 0.5 eV off for Schottky and Frenkel pairs, nearly all in halides, and a like calculation of neutral oxygen vacancies was 0.8 eV off."}}, "run_times": {"this_property": ["Our DFT code, r²SCAN single point (22 atoms, 48 k-points): 10 s on 4 vCPUs (AMD EPYC).", "Our DFT code, HSE06 single point with band energies (22 atoms, 24 k-points, bands at 5 k-points): 2.1 min on 16 vCPUs (AMD EPYC).", "Our DFT code, r²SCAN single point with band energies (22 atoms, 75 k-points, bands at 4 k-points): 7 s on 16 vCPUs (AMD EPYC).", "Our DFT code, r²SCAN DFPT Γ-point phonons, permittivity and Born charges with their ground state (22 atoms, 48 k-points, further k-points of its own for the field's response): 42 s on 16 vCPUs (AMD EPYC).", "pydefect, finite-size charge corrections, 16 runs: 2 to 3 s each on 4 vCPUs, summing to 36 s.", "Our DFT code, r²SCAN relaxation of a supercell's atoms, to compare its spins, 2 runs (88 atoms, 1 k-point): 3.0 min (4 steps) and 8.0 min (spin-polarised, 6 steps) on 4 vCPUs (Intel Xeon).", "Its runs, timed or not, include those on the perfect crystal, and any on an element, but not those behind its hull of competing phases."]}}